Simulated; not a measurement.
{"formula": "CsRb2As", "space_group": "P6_3/mmc", "property": "refractive index and optical absorption", "method": {"name": "r²SCAN+rVV10 by independent particles, moved to HSE06's gap, without excitons, local fields, phonons or spin–orbit coupling", "program": "dft", "known_error": "In our tests on 54 crystals with direct gaps over 1.2 eV, it missed the refractive index measured below the gap by 3% on average, while Abbe numbers were about a quarter too high, and absorption near the edge was often only half the measured."}, "caution": "Some of these results are doubtful; see the notes after them.", "values": {"refractive_index_at_long_wavelengths": 2.68, "electronic_permittivity": 7.19, "refractive_index_at_589_nm": 2.56, "refractive_index_at_589_nm_by_polarisation": {"across c": 2.34, "along c": 2.96}, "birefringence_at_long_wavelengths": 0.276, "birefringence_at_589_nm": 0.622, "abbe_number": null, "onset_of_direct_absorption_at_1_per_μm_eV": 0.54, "onset_above_band_gap_eV": 0.21, "onset_of_direct_absorption_at_10_per_μm_eV": 1.5, "direct_absorption_at_589_nm_per_μm": 12, "efficiency_of_an_ideal_solar_cell_0.5_μm_thick_by_direct_absorption_percent": 5.8}, "structure": {"cell": {"a": 6.224, "c": 10.494}, "sites": [["Cs", "2b", 0, 0, 0.25], ["Rb", "4f", "1/3", "2/3", 0.5809], ["As", "2c", "1/3", "2/3", 0.25]], "relaxed_in": "r²SCAN+rVV10", "starting_structure": "a calculated one from the Alexandria database"}, "ground_state": {"method": "r²SCAN+rVV10", "program": "dft", "energy_above_hull_meV_per_atom": 40, "magnetic_order": "none"}, "notes_on_the_results": {"notes": ["Every transition is moved up by 0.26 eV, which makes the least direct gap 0.51 eV, as in HSE06. The band gap in HSE06 is 0.33 eV, and without phonons nothing is absorbed between the two.", "The transition across r²SCAN+rVV10's least direct gap, at Γ, is weak: its Kane energy 2|p|²/m is 0.90 eV, as a mean over polarisations (0.00 across c and 2.7 along c). The first transition at that point whose mean Kane energy is 1 eV or more lies 0.40 eV higher.", "Some polarisation reaches 1 per μm at 0.51 eV, and at 0.90 eV all of them do, a spread of 0.39 eV. By axis, it is first reached at 0.90 eV across c and 0.51 eV along c.", "Up to 8 eV, the mean ε₂, smoothed by 0.1 eV, has peaks of 4.9 at 1.6 eV, 7.6 at 3.0 eV and 6.8 at 3.8 eV.", "Light of 589 nm lies above the direct gap, so the index there is the real part of a complex one, which we haven't tested and which can change fast with the wavelength. The mean index rises by 0.1549 from 656 to 486 nm, for an Abbe number of 10.1, which doesn't count, since the crystal absorbs at or near those wavelengths.", "Sunlight (AM1.5G) offers 68.4 mA/cm² above the band gap of 0.33 eV, of which a film 500 nm thick on a mirror, with no reflection at its front, absorbs 63.3 by direct transitions. With only the radiative loss of a perfect absorber with that gap, a film's efficiency would be 5.8%. That is as uncertain as the absorption near the edge.", "The shift exceeds the gap that it corrects, so the strength of the absorption near the edge is uncertain.", "The onsets share the error of HSE06's gap. In our tests on 27 semiconductors to which it gave under 1 eV, HSE06 missed the measured gap by 0.2 eV on average.", "The remaining notes are on the crystal's structure and ground state.", "The crystal's relaxation began in space group Cmcm with 8 atoms in the primitive cell, and ended within 0.03 Å of the higher symmetry of space group P6_3/mmc.", "The crystal lies 40 meV per atom above another structure of this formula, one from our own calculations in space group Fm-3m.", "In r²SCAN+rVV10, a gap as narrow as this crystal's is often half the real one, or less."]}, "run_times": {"this_property": ["HSE06 single point with band energies, 2 runs (8 atoms, 75 k-points): 38 s (bands at 6 k-points) and 39 s (bands at 5 k-points) on 16 vCPUs (Intel Xeon).", "r²SCAN+rVV10 single point with independent-particle optics (8 atoms, 180 k-points, 90-point k-mesh for the optics, 101 bands, k·p interpolation between the k-points): 90 s on 4 vCPUs (Intel Xeon).", "r²SCAN+rVV10 single point with independent-particle optics (8 atoms, 180 k-points, 1 k-point for the optics, 12 empty bands): 50 s on 4 vCPUs (Intel Xeon).", "Together these used 30 vCPU-minutes."]}}